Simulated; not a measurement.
{"material": "amorphous In₅₆Si₂₆Ga₁₀W₈ oxide", "family": "amorphous oxide semiconductors", "design": {"base": "In", "second": "W", "second_percent": 8, "third": "Si", "third_percent": 26, "fourth": "Ga", "fourth_percent": 10}, "nominal_atomic_percent": {"Ga": 3.64, "In": 20.36, "O": 63.64, "Si": 9.45, "W": 2.91}, "method": "One cell of this glass, which learned potentials quenched from the melt and DFT then relaxed. One cell's values scatter about the glass's. Springs kept the hot anions from pairing. So fast a quench leaves more disorder than a real glass has, and the composition may really crystallise or unmix. VASP then calculated the cells in r²SCAN+rVV10 at one k-point, without spin. A cell counts as relaxed if no force is over 0.15 eV/Å. A learned potential proposes how the ions follow a strain or a field, and directions in which it slides are pinned. That can leave one cell's modulus a fifth too high. The moduli are Voigt's averages, an upper bound. Neighbours are counted within 1.32 times the cation's usual distance to its three nearest anions, and their means are over the cations. The mean bond length averages each kind of bond's median. The formation energy is from the elements' crystals and molecules, whose runs had their own cutoff and k-meshes, with no correction. The electrons' responses are plain r²SCAN's. The spectrum is of independent electrons on a finer mesh, with the empty bands raised by HSE06's shift. Tauc's line is fitted where α is 30,000 to 200,000 per cm, and no gap is given where it ends well below the cells' lowest transitions. The index is at 633 nm, from ε∞ in a finite field, with that spectrum's dispersion.", "check_against_measurements": {"summary": "Against measurements on dense films and bulk glasses of oxides and oxynitrides, this method's mean error, and its root-mean-square error in a change, were: density 1% low and 5% (45 cases); Young's modulus 18% low and 21% (29 cases); index 1% high and 3% (34 cases); dielectric constant κ 3% low and 37% (76 cases); Tauc gap 13% low and 23% (31 cases, and 1 with no value). Over amorphous materials of all sorts, they were 1% high and 2% for 50 bond lengths, and 1% high and 13% for 53 coordination numbers. No formation energy or thermal conductivity was compared.", "properties": {"density": {"bar": "met", "least_change_taken_as_resolved": "12%"}, "Young's modulus": {"bar": "missed, with an error in a change of 21% (23% among films), against a bar of 11% and 64% for predicting no change", "least_change_taken_as_resolved": "26%"}, "refractive index": {"bar": "missed, with an error in a change of 4.1% among films, against a bar of 3.5% and 19% for predicting no change", "least_change_taken_as_resolved": "7%"}, "dielectric constant κ": {"bar": "missed, with an error in a change of 37% (45% among films), against a bar of 15% and 90% for predicting no change", "least_change_taken_as_resolved": "57%"}, "mean bond length": {"bar": "missed, with an error in a change of 2.7% among films, against a bar of 2% and 22% for predicting no change", "least_change_taken_as_resolved": "4%"}, "mean coordination number": {"bar": "missed, with an error in a change of 13% (15% among films), against a bar of 10% and 69% for predicting no change", "least_change_taken_as_resolved": "17%"}}}, "atoms_in_the_cell": {"Ga": 4, "In": 20, "O": 63, "Si": 9, "W": 3}, "density_g_per_cm3": 5.551, "youngs_modulus_gpa": 81.678, "mean_coordination": 5.0, "mean_bond_length_angstrom": 1.984, "formation_energy_ev_per_atom": -2.167, "static_dielectric_constant": 11.425, "refractive_index": 1.897, "tauc_gap_ev": 3.601, "bulk_modulus_gpa": 57.349, "shear_modulus_gpa": 32.344, "electronic_dielectric_constant": 3.47, "hse06_gap_between_levels_at_gamma_ev": 3.264, "failures": [], "structure_from_the_learned_potential": {"cubic_cell_side_angstrom": 10.99, "positions_angstrom": {"Ga": [[3.714, 10.014, 8.496], [5.446, 1.626, 6.875], [0.082, 6.257, 10.601], [8.627, 7.413, 0.724]], "In": [[6.311, 0.278, 9.718], [10.572, 2.677, 0.485], [2.699, 0.967, 10.753], [0.317, 7.701, 3.009], [2.962, 8.324, 0.68], [2.874, 6.477, 9.116], [0.797, 9.231, 9.083], [7.226, 10.964, 5.041], [10.396, 0.751, 5.221], [1.831, 9.405, 5.753], [6.946, 8.121, 3.506], [5.067, 7.757, 6.389], [2.405, 0.001, 2.97], [5.673, 2.213, 1.3], [7.048, 4.557, 6.713], [0.721, 5.883, 6.792], [5.3, 3.673, 9.497], [5.673, 5.888, 1.391], [9.596, 8.35, 6.234], [3.753, 4.923, 5.658]], "O": [[5.26, 1.026, 5.121], [7.282, 10.181, 3.02], [4.012, 1.326, 2.776], [0.333, 4.129, 7.923], [4.923, 0.409, 8.089], [7.044, 2.396, 9.236], [7.066, 7.512, 9.988], [8.704, 7.262, 4.337], [10.403, 1.387, 7.266], [3.792, 5.179, 1.868], [1.585, 4.79, 5.125], [3.893, 3.214, 4.671], [6.046, 4.107, 0.404], [0.773, 1.0, 1.144], [8.265, 0.101, 8.885], [9.41, 0.164, 1.584], [6.411, 8.934, 5.358], [3.492, 9.082, 6.94], [2.186, 2.257, 7.122], [1.289, 2.264, 9.803], [2.761, 8.528, 9.583], [0.228, 9.429, 7.166], [10.75, 3.094, 4.134], [4.954, 7.136, 8.437], [1.964, 6.46, 0.178], [4.736, 7.269, 0.066], [0.631, 6.915, 8.864], [8.718, 1.642, 4.274], [8.552, 3.275, 7.13], [5.763, 5.801, 5.765], [2.392, 7.523, 2.572], [9.201, 3.116, 1.965], [10.416, 7.183, 1.201], [7.264, 1.15, 6.782], [7.221, 5.307, 8.63], [9.738, 2.388, 9.572], [2.735, 5.786, 7.236], [10.613, 5.631, 3.601], [3.297, 9.405, 4.088], [0.513, 9.756, 2.483], [4.999, 7.662, 2.797], [0.558, 4.488, 0.081], [1.334, 0.24, 4.786], [3.582, 6.996, 4.961], [3.469, 4.67, 10.094], [8.43, 4.403, 4.252], [8.473, 7.588, 7.771], [8.021, 9.118, 0.776], [9.129, 10.114, 5.301], [4.749, 1.668, 10.476], [9.179, 6.384, 10.175], [5.235, 9.467, 9.677], [10.957, 9.715, 10.854], [6.124, 2.701, 3.216], [6.928, 0.55, 0.755], [5.253, 3.418, 7.37], [0.512, 7.844, 5.094], [7.454, 6.693, 1.965], [2.189, 10.936, 8.984], [3.041, 10.326, 1.067], [9.741, 5.817, 6.13], [2.815, 2.826, 0.828], [1.477, 4.32, 2.465]], "Si": [[9.149, 3.031, 3.561], [9.288, 5.768, 4.582], [8.054, 6.639, 8.972], [5.516, 7.877, 9.764], [0.728, 4.39, 3.853], [7.916, 10.505, 1.545], [10.893, 10.575, 1.204], [3.604, 7.872, 3.616], [4.796, 2.125, 3.969]], "W": [[0.779, 2.437, 8.086], [8.505, 1.842, 8.308], [2.477, 4.55, 0.826]]}}, "structure_relaxed_by_dft": {"cubic_cell_side_angstrom": 10.949, "positions_angstrom": {"Ga": [[3.688, 9.973, 8.465], [5.419, 1.628, 6.841], [0.078, 6.231, 10.55], [8.568, 7.365, 0.704]], "In": [[6.299, 0.291, 9.668], [10.521, 2.668, 0.502], [2.714, 0.969, 10.693], [0.283, 7.665, 3.011], [2.938, 8.293, 0.705], [2.874, 6.466, 9.093], [0.779, 9.211, 9.054], [7.203, 10.918, 5.02], [10.358, 0.779, 5.172], [1.808, 9.375, 5.736], [6.913, 8.093, 3.487], [5.052, 7.717, 6.367], [2.402, 0.027, 2.96], [5.64, 2.221, 1.272], [7.067, 4.537, 6.62], [0.722, 5.883, 6.757], [5.352, 3.729, 9.427], [5.632, 5.855, 1.419], [9.541, 8.324, 6.222], [3.75, 4.873, 5.675]], "O": [[5.261, 1.025, 5.084], [7.239, 10.145, 3.007], [4.034, 1.311, 2.744], [0.337, 4.115, 7.883], [4.9, 0.397, 8.044], [7.044, 2.388, 9.193], [7.042, 7.434, 9.989], [8.712, 7.269, 4.284], [10.4, 1.381, 7.228], [3.752, 5.17, 1.898], [1.572, 4.749, 5.115], [3.871, 3.205, 4.624], [6.045, 4.108, 0.402], [0.783, 1.011, 1.181], [8.263, 0.079, 8.868], [9.368, 0.188, 1.594], [6.41, 8.893, 5.353], [3.47, 9.027, 6.915], [2.244, 2.294, 7.081], [1.317, 2.284, 9.776], [2.745, 8.521, 9.559], [0.204, 9.405, 7.141], [10.665, 3.06, 4.139], [4.947, 7.117, 8.415], [1.958, 6.439, 0.18], [4.707, 7.239, 0.084], [0.621, 6.906, 8.814], [8.629, 1.633, 4.257], [8.546, 3.267, 7.106], [5.769, 5.787, 5.71], [2.35, 7.48, 2.584], [9.134, 3.136, 1.955], [10.364, 7.153, 1.189], [7.249, 1.136, 6.772], [7.139, 5.252, 8.581], [9.722, 2.365, 9.547], [2.736, 5.746, 7.232], [10.571, 5.584, 3.583], [3.268, 9.37, 4.079], [0.498, 9.718, 2.501], [4.964, 7.638, 2.793], [0.563, 4.464, 0.083], [1.34, 0.266, 4.771], [3.558, 6.948, 4.959], [3.477, 4.657, 10.063], [8.362, 4.402, 4.253], [8.393, 7.542, 7.739], [7.995, 9.09, 0.764], [9.113, 10.084, 5.27], [4.742, 1.681, 10.401], [9.14, 6.297, 10.117], [5.233, 9.438, 9.663], [10.907, 9.7, 10.824], [6.123, 2.722, 3.189], [6.896, 0.564, 0.748], [5.239, 3.43, 7.298], [0.513, 7.779, 5.108], [7.42, 6.652, 1.975], [2.149, 10.925, 8.918], [3.024, 10.295, 1.06], [9.674, 5.795, 6.114], [2.864, 2.804, 0.833], [1.45, 4.218, 2.451]], "Si": [[9.058, 3.024, 3.549], [9.247, 5.759, 4.557], [8.004, 6.568, 8.937], [5.502, 7.849, 9.751], [0.719, 4.336, 3.844], [7.876, 10.477, 1.537], [10.849, 10.548, 1.224], [3.569, 7.83, 3.62], [4.802, 2.126, 3.937]], "W": [[0.827, 2.429, 8.049], [8.511, 1.812, 8.261], [2.469, 4.519, 0.82]]}}, "run_times": ["melt and quench on the learned potential PET-MAD-S 1.6 (with VASP's single points, to correct its pressure), 6 runs (99 to 102 atoms): 2,897 to 5,956 s each on 16 vCPUs (AMD EPYC, Intel Xeon).", "r²SCAN+rVV10 relaxation in VASP, 6 runs (99 to 102 atoms): 1,031 to 24,313 s each on 16 vCPUs (AMD EPYC).", "r²SCAN response to a field in VASP, 4 runs (99 to 102 atoms): 1,407 to 3,746 s each on 16 vCPUs (AMD EPYC, Intel Xeon).", "r²SCAN+rVV10 force constants in VASP, 4 runs (99 to 102 atoms): 1,131 to 5,657 s each on 16 vCPUs (AMD EPYC).", "r²SCAN+rVV10 elastic constants in VASP, 6 runs (99 to 102 atoms): 2,705 to 4,080 s each on 16 vCPUs (AMD EPYC, Intel Xeon).", "HSE06 levels in VASP, 4 runs (99 to 102 atoms): 278 to 337 s each on 16 vCPUs (AMD EPYC).", "r²SCAN optical spectrum in VASP, 4 runs (99 to 102 atoms): 1,106 to 1,940 s each on 16 vCPUs (AMD EPYC, Intel Xeon)."]}